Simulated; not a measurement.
{"material": "amorphous SiO₂/largely crystalline HfO₂ with an oxide layer of 75% Y and 25% Sc", "family": "dipole layers between amorphous silica and largely crystalline hafnia", "design": {"dopant": "Y", "codopant": "Sc", "share": 25}, "added_cations_1e14_per_cm2": {"Sc": 1.81, "Y": 5.44}, "method": "Learned potentials made this structure. NEP89 quenched the two films, and PET-MAD relaxed them, and then, with every mass set to 25 u, melted the middle of the stack at 5000 K, held it at 3200 K for 4.5 ps, cooled it to 1400 K in 9 ps and then to 100 K, and relaxed it. r²SCAN at 500 eV (PAW, Γ point, dipole correction) then relaxed it for up to 12 steps, towards 0.12 eV/Å. Atoms tagged 0 stayed where the potentials put them, and those tagged 2 moved as one body. The undoped stacks' and crystalline oxides' values were calculated beforehand in the DFT code, with the same PAW files. A threshold shift is the vacuum step of a blank, which is the same stack with a layer of HfO₂, less this stack's.", "check_against_measurements": "This method missed its check: for six elements, differences between mean shifts were 0.32 V off, where 0.25 was allowed and predicting no change gives 0.44. That supports a large change's direction, and not its size. The other quantities are unchecked. Measured with Sc alone, in other stacks: −0.05 V for a whole film of its oxide, with fixed charge taken out (Adachi et al., ECS Transactions 11(4), 157, 2007). Measured with Y alone, in other stacks: −0.14 V for 0.1 nm of its oxide, and −0.22 V for 0.7 nm (Zheng et al., IEEE Transactions on Electron Devices, 2022).", "limits": "There is no silicon channel, gate metal or fixed charge, and the layer was put at the interface by hand. The potentials have no explicit long-range electrostatics. PET-MAD's energies favour large dipoles more than r²SCAN's do, so it probably exaggerates differences between layers. The slab's free faces can set its gap. The melt's height is fixed by an assumed volume for each oxide, which the added thickness mostly repeats.", "note": "This is one small glass. Its step scatters from glass to glass by 0.6 to 1.2 V, depending on the layer, so only the mean of many is a prediction. A state's shares are as the DFT code divides it among the atoms, and another division would give other shares.", "zero_of_the_shifts": "The blank only adds HfO₂ to HfO₂, which should shift nothing, yet its vacuum step lies 0.26 ± 0.05 V from that of the stack with no layer, for an unknown cause. So the zero of these shifts is unsure by about that much, and those from the blank were mostly more negative than the measured ones.", "threshold_shift_of_all_cells_V": {"mean": -0.371, "standard_error": 0.071, "cells": 128, "mean_from_the_stack_with_no_layer": -0.106}, "r2SCAN": {"vacuum_step_hafnia_less_silica_eV": -1.367, "slab_gap_eV": 3.793, "highest_filled_state_shares": {"Si": 0.0, "O": 0.93, "Hf": 0.0, "Y": 0.06, "Sc": 0.0}, "lowest_empty_state_shares": {"Si": 0.0, "O": 0.4, "Hf": 0.6, "Y": 0.0, "Sc": 0.0}, "threshold_shift_V": -0.486, "largest_force_left_eV_per_angstrom": 0.075, "dopants": {"Sc": {"effective_coordination_number": 4.87, "oxygen_bond_angstrom": 2.082, "share_of_its_oxygens_on_Si": 0.3, "share_of_its_oxygens_on_Hf": 0.7}, "Y": {"effective_coordination_number": 4.71, "oxygen_bond_angstrom": 2.22, "share_of_its_oxygens_on_Si": 0.56, "share_of_its_oxygens_on_Hf": 0.44}}, "Si_O_Si_bridges": 41, "oxygens_on_one_Si": 14, "O_O_bonds": 0}, "structure_from_the_learned_potentials": {"cell_angstrom": [10.5, 10.5, 29.0], "elements": "Si Si Si O O O O O Si O O O O O O O O O Si O Si O O O Si O O O O O Si O Si O O Si Si O Si Si Si O O O Si O O O Si O O Si O Si Si O O O O O O O O Si O O O Si Si O Si Si Hf O O Hf Hf O Hf O O O O O O Hf O Hf O Hf Hf O O Hf Hf O O O O Hf O O Hf O O O O Hf Hf Hf O Hf O O O O O Hf O O O O O Hf O Hf Hf O Hf O O O Hf O Hf O O O O O Hf O O O Y Y Sc O Y O O O O O O Y Sc O O O O Y Y O", "tags": "10100011001001011011010010101011010110001111011001101101000110010101100012212221222112122222121212221112112111221111212111212122111122222121112111111111111111111111", "positions_angstrom": [[5.34, 9.318, 10.65], [5.356, 6.507, 5.819], [5.495, 1.607, 9.171], [4.18, 5.397, 5.658], [1.628, 4.806, 5.586], [1.114, 8.47, 7.753], [4.7, 2.51, 10.224], [8.521, 3.108, 11.504], [8.049, 5.33, 6.031], [6.78, 2.412, 8.484], [6.401, 8.715, 16.555], [6.089, 2.103, 5.967], [2.906, 4.525, 7.882], [2.1, 0.484, 9.6], [0.042, 10.028, 5.954], [8.179, 9.626, 14.484], [7.551, 5.754, 11.662], [6.75, 5.894, 5.225], [2.762, 5.624, 9.136], [9.452, 8.405, 12.544], [1.043, 8.726, 6.161], [5.658, 8.081, 9.624], [2.514, 9.02, 5.601], [9.442, 9.755, 8.287], [1.066, 1.712, 9.344], [4.476, 9.098, 7.505], [3.68, 9.232, 10.644], [7.927, 3.803, 6.539], [2.339, 2.005, 16.073], [8.487, 1.21, 6.736], [9.662, 1.97, 11.82], [2.006, 2.954, 9.792], [0.017, 8.71, 8.911], [0.219, 2.667, 12.885], [3.513, 2.834, 5.945], [3.389, 3.348, 10.679], [1.796, 9.382, 13.71], [0.571, 7.324, 5.5], [4.574, 1.642, 6.318], [4.758, 7.742, 8.339], [4.763, 4.628, 16.8], [1.708, 7.766, 13.532], [5.843, 0.214, 9.94], [9.153, 0.601, 12.489], [0.358, 5.767, 5.939], [10.349, 1.601, 10.408], [0.906, 8.898, 10.3], [5.62, 6.753, 7.401], [9.351, 6.058, 8.465], [4.458, 3.349, 17.872], [9.039, 4.938, 9.608], [4.083, 9.208, 5.924], [3.695, 4.897, 10.272], [10.355, 4.152, 13.504], [9.804, 0.37, 7.158], [9.63, 7.418, 9.339], [4.896, 7.964, 5.2], [0.142, 5.61, 7.56], [4.504, 1.344, 7.923], [0.315, 9.944, 14.268], [1.242, 4.745, 14.12], [0.369, 1.413, 7.863], [4.37, 0.25, 5.5], [8.626, 4.719, 11.18], [9.456, 5.36, 5.204], [1.452, 6.037, 9.982], [3.315, 7.041, 8.505], [2.224, 9.855, 10.707], [9.363, 9.781, 13.431], [8.207, 6.273, 7.351], [3.06, 4.377, 6.259], [7.349, 2.369, 6.947], [6.532, 7.714, 18.33], [9.886, 5.237, 23.744], [6.389, 8.044, 23.8], [8.3, 10.057, 19.754], [1.139, 9.195, 23.368], [9.888, 10.487, 23.745], [8.136, 3.944, 23.373], [6.222, 4.146, 16.376], [1.138, 7.725, 21.978], [1.136, 5.201, 21.786], [2.886, 5.237, 23.74], [2.904, 3.742, 19.821], [8.092, 0.909, 18.296], [2.888, 1.361, 22.27], [4.635, 8.548, 18.375], [8.14, 9.194, 23.373], [6.384, 2.794, 23.8], [6.387, 1.358, 22.275], [1.137, 3.945, 23.368], [8.135, 2.474, 21.986], [9.823, 3.732, 19.883], [2.888, 6.611, 22.27], [8.122, 4.852, 19.637], [4.646, 10.45, 21.787], [6.524, 9.087, 19.832], [2.888, 8.047, 23.795], [4.643, 5.201, 21.788], [4.638, 3.945, 23.37], [6.319, 6.332, 20.108], [3.007, 6.282, 20.116], [1.125, 10.052, 19.746], [8.138, 7.724, 21.984], [8.414, 8.793, 18.022], [8.029, 6.212, 18.106], [8.137, 5.198, 21.79], [2.833, 7.575, 18.49], [9.968, 7.42, 18.256], [2.751, 2.194, 18.344], [4.64, 7.725, 21.982], [9.885, 1.359, 22.273], [2.832, 9.014, 19.997], [1.045, 3.354, 18.112], [1.098, 8.673, 18.113], [4.764, 5.891, 17.9], [8.137, 10.449, 21.79], [6.506, 2.279, 18.032], [6.387, 5.235, 23.747], [9.924, 1.041, 20.1], [6.254, 0.987, 16.471], [1.372, 6.08, 18.074], [1.136, 10.45, 21.786], [9.856, 2.166, 18.324], [9.891, 8.046, 23.796], [4.607, 10.19, 19.697], [4.641, 9.195, 23.371], [1.135, 2.474, 21.979], [1.111, 4.783, 19.643], [8.257, 3.434, 17.916], [6.072, 1.186, 19.877], [9.933, 6.256, 19.984], [6.389, 6.608, 22.274], [4.638, 2.476, 21.981], [9.887, 6.61, 22.272], [6.388, 10.485, 23.749], [2.889, 10.488, 23.739], [4.018, 0.557, 17.939], [2.886, 2.797, 23.794], [7.062, 6.58, 14.701], [4.654, 4.86, 19.749], [2.866, 1.09, 20.142], [9.888, 2.796, 23.797], [9.938, 8.937, 20.014], [0.589, 7.013, 11.654], [8.115, 5.342, 15.924], [7.834, 10.251, 16.392], [6.378, 3.789, 19.644], [4.487, 9.636, 16.304], [1.156, 0.804, 18.152], [10.014, 5.099, 12.142], [3.199, 3.129, 12.252], [10.046, 6.774, 16.326], [9.757, 1.127, 16.429], [1.925, 10.15, 12.266], [1.612, 6.411, 15.67], [1.066, 0.503, 16.11], [3.052, 7.792, 16.461], [2.752, 10.022, 14.827], [5.938, 9.011, 12.078], [3.58, 4.787, 15.712], [2.817, 3.222, 14.332], [7.312, 7.539, 12.932], [9.185, 4.128, 14.534]]}, "structure_after_r2SCAN": {"cell_angstrom": [10.5, 10.5, 29.0], "elements": "Si Si Si O O O O O Si O O O O O O O O O Si O Si O O O Si O O O O O Si O Si O O Si Si O Si Si Si O O O Si O O O Si O O Si O Si Si O O O O O O O O Si O O O Si Si O Si Si Hf O O Hf Hf O Hf O O O O O O Hf O Hf O Hf Hf O O Hf Hf O O O O Hf O O Hf O O O O Hf Hf Hf O Hf O O O O O Hf O O O O O Hf O Hf Hf O Hf O O O Hf O Hf O O O O O Hf O O O Y Y Sc O Y O O O O O O Y Sc O O O O Y Y O", "tags": "10100011001001011011010010101011010110001111011001101101000110010101100012212221222112122222121212221112112111221111212111212122111122222121112111111111111111111111", "positions_angstrom": [[5.26, 9.366, 10.623], [5.356, 6.507, 5.819], [5.494, 1.623, 9.161], [4.18, 5.397, 5.658], [1.628, 4.806, 5.586], [1.114, 8.47, 7.753], [4.71, 2.544, 10.199], [8.291, 3.067, 11.328], [8.049, 5.33, 6.031], [6.78, 2.412, 8.484], [5.983, 8.856, 16.221], [6.089, 2.103, 5.967], [2.906, 4.525, 7.882], [2.051, 0.49, 9.531], [0.042, 10.028, 5.954], [7.882, 9.682, 14.242], [7.147, 5.638, 11.356], [6.75, 5.894, 5.225], [2.75, 5.629, 9.127], [9.186, 8.368, 12.347], [1.043, 8.726, 6.161], [5.625, 8.102, 9.641], [2.514, 9.02, 5.601], [9.442, 9.755, 8.287], [1.051, 1.745, 9.314], [4.476, 9.098, 7.505], [3.611, 9.258, 10.609], [7.927, 3.803, 6.539], [1.897, 2.204, 15.815], [8.487, 1.21, 6.736], [9.471, 1.987, 11.67], [2.01, 2.973, 9.716], [0.017, 8.71, 8.911], [-0.043, 2.735, 12.777], [3.513, 2.834, 5.945], [3.376, 3.358, 10.61], [1.509, 9.522, 13.542], [0.571, 7.324, 5.5], [4.574, 1.642, 6.318], [4.758, 7.742, 8.339], [4.378, 4.804, 16.486], [1.479, 7.913, 13.34], [5.823, 0.229, 9.919], [8.927, 0.588, 12.225], [0.358, 5.767, 5.939], [10.307, 1.686, 10.336], [0.876, 8.886, 10.302], [5.62, 6.753, 7.401], [9.351, 6.058, 8.465], [3.997, 3.561, 17.56], [8.962, 4.9, 9.515], [4.083, 9.208, 5.924], [3.692, 4.916, 10.256], [10.073, 4.238, 13.336], [9.804, 0.37, 7.158], [9.631, 7.408, 9.346], [4.896, 7.964, 5.2], [0.142, 5.61, 7.56], [4.504, 1.344, 7.923], [-0.009, 9.997, 14.026], [0.98, 4.973, 13.723], [0.369, 1.413, 7.863], [4.37, 0.25, 5.5], [8.324, 4.675, 11.0], [9.456, 5.36, 5.204], [1.421, 6.009, 9.965], [3.315, 7.041, 8.505], [2.166, 9.891, 10.659], [9.057, 9.771, 13.184], [8.207, 6.273, 7.351], [3.06, 4.377, 6.259], [7.349, 2.369, 6.947], [6.079, 7.888, 17.985], [9.418, 5.428, 23.398], [5.922, 8.235, 23.454], [7.843, 10.246, 19.413], [0.672, 9.386, 23.023], [9.42, 10.678, 23.4], [7.669, 4.135, 23.028], [5.8, 4.209, 16.074], [0.67, 7.916, 21.632], [0.669, 5.392, 21.44], [2.419, 5.428, 23.394], [2.441, 3.948, 19.489], [7.626, 1.114, 17.96], [2.42, 1.552, 21.924], [4.19, 8.747, 18.055], [7.672, 9.385, 23.027], [5.917, 2.985, 23.455], [5.919, 1.549, 21.929], [0.67, 4.136, 23.022], [7.668, 2.664, 21.641], [9.358, 3.912, 19.561], [2.421, 6.802, 21.924], [7.665, 5.034, 19.316], [4.179, 10.641, 21.442], [6.08, 9.272, 19.484], [2.421, 8.238, 23.45], [4.176, 5.392, 21.442], [4.171, 4.136, 23.025], [5.866, 6.517, 19.781], [2.585, 6.49, 19.768], [0.656, 10.25, 19.412], [7.671, 7.915, 21.638], [7.988, 8.995, 17.682], [7.591, 6.402, 17.786], [7.669, 5.389, 21.444], [2.367, 7.803, 18.17], [9.517, 7.608, 17.908], [2.295, 2.403, 18.024], [4.173, 7.916, 21.636], [9.418, 1.55, 21.927], [2.367, 9.226, 19.66], [0.571, 3.567, 17.777], [0.629, 8.898, 17.749], [4.444, 6.076, 17.554], [7.67, 10.64, 21.445], [6.055, 2.465, 17.673], [5.92, 5.426, 23.401], [9.458, 1.227, 19.757], [5.814, 1.138, 16.139], [0.94, 6.286, 17.764], [0.669, 10.641, 21.44], [9.4, 2.35, 17.985], [9.423, 8.237, 23.45], [4.164, 10.388, 19.372], [4.174, 9.386, 23.025], [0.668, 2.665, 21.633], [0.644, 4.971, 19.312], [7.822, 3.635, 17.565], [5.631, 1.37, 19.572], [9.48, 6.441, 19.642], [5.922, 6.799, 21.928], [4.171, 2.666, 21.635], [9.42, 6.801, 21.926], [5.921, 10.676, 23.403], [2.422, 10.678, 23.393], [3.599, 0.789, 17.634], [2.418, 2.988, 23.448], [6.69, 6.53, 14.422], [4.206, 5.057, 19.412], [2.396, 1.291, 19.811], [9.421, 2.987, 23.452], [9.484, 9.123, 19.691], [0.432, 6.948, 11.591], [7.756, 5.385, 15.714], [7.431, 10.415, 16.065], [5.928, 3.974, 19.29], [4.113, 9.852, 16.023], [0.698, 1.023, 17.838], [9.607, 5.158, 12.021], [3.103, 3.085, 12.152], [9.626, 6.92, 16.013], [9.311, 1.274, 16.108], [1.807, 10.33, 12.161], [1.23, 6.55, 15.408], [0.633, 0.669, 15.829], [2.633, 7.943, 16.166], [2.363, 10.227, 14.69], [5.802, 9.089, 12.072], [3.194, 4.996, 15.414], [2.496, 3.369, 14.11], [7.039, 7.426, 12.656], [9.031, 4.19, 14.491]]}, "run_times": ["melt and quench of 2 cells with the learned potential PET-MAD, 64 runs (164 atoms): 2,374 to 6,176 s each on 4 vCPUs (AMD EPYC, Intel Xeon).", "r²SCAN relaxation, 128 runs (164 atoms): 116 to 1,543 s each on 16 vCPUs (AMD EPYC, Intel Xeon).", "HSE06 single point, 4 runs (164 atoms): 417 to 856 s each on 16 vCPUs (AMD EPYC, Intel Xeon)."]}